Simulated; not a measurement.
{"formula": "HfCoIn5", "space_group": "P4/mmm", "property": "Bader charges", "method": {"name": "r²SCAN, with Bader's analysis of the density", "program": "our DFT code", "known_error": "In our tests on over 100 crystals, our DFT code's and VASP's mean charges of an element differed by 0.01 e in the median, and by about 0.3 e at most, in perchlorates, where our DFT code's match a calculation with all the electrons."}, "notes": ["Sites are numbered by element in the order of the structure's list, and are given only where an element's atoms differ by 0.05 e or more.", "A Bader charge is not an oxidation state: in a salt it's usually smaller, and in an alloy it also counts how the atoms share the space.", "Our own script averages the atoms' charges, and gives any maximum of the density on a bond between two like atoms of a non-metal or metalloid to those atoms.", "Electrons between the atoms, as in an electride, count as an atom's unless the density has a maximum there.", "The values leave out spin–orbit coupling.", "The remaining notes are on the crystal's structure and ground state.", "r²SCAN puts the magnetic metals Cr, Fe and Co too low in energy beside many of their compounds, so one that has been made can seem unstable, most of all where that element is among its competing phases."], "values": {"mean_charges_e": {"Hf": 1.2, "Co": -0.46, "In": -0.15}, "charges_of_unlike_sites_e": {"In1": -0.44, "In2": -0.07}, "mean_basin_volumes_Å3": {"Hf": 17.5, "Co": 15.1, "In": 22.4}}, "structure": {"cell": {"a": 4.468, "c": 7.254}, "sites": [["Hf", "1a", 0, 0, 0], ["Co", "1b", 0, 0, 0.5], ["In", "1c", 0.5, 0.5, 0], ["In", "4i", 0, 0.5, 0.3008]], "relaxed_in": "r²SCAN", "starting_structure": "a calculated one from the Alexandria database"}, "ground_state": {"method": "r²SCAN", "program": "our DFT code", "energy_above_hull_meV_per_atom": 87, "magnetic_order": "none"}, "run_times": {"this_property": ["Our DFT code, r²SCAN single point with Bader charges (7 atoms, 640 k-points): 43 s on 4 vCPUs (Intel Xeon)."]}}